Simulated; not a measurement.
{"formula": "BaAmO3", "space_group": "C2/c", "property": "relaxed structure and formation energy", "method": {"name": "r²SCAN", "program": "dft", "known_error": "On compounds of Pa to Cm in our tests, with or without rVV10, it missed over 50 measured formation enthalpies by 0.07 to 0.08 eV per atom and 147 volumes by 2.2% on average."}, "notes": ["DFT took every step of the relaxation. No distortion of lower symmetry was looked for, except any that an order of spins or orbitals brings, so the crystal may be unstable against one.", "The values with spin–orbit coupling rest on a further run, with no atom moved and the spins started along c. All the others leave it out. With Pa to Cm we haven't tested the coupling's effect on the formation energy against measurement, and it can differ much between functionals and between programs.", "The hull is built from a list of measured and predicted phases of these elements, in the same method. Most of those were relaxed by a learned potential and then loosely by DFT, which in a few left the potential's cell as it was.", "In our tests the cohesive energies of Th to Cm missed by up to 1 eV per atom.", "The density takes Am's mass number as 243.", "A label such as O1 counts that element's sites, in the structure's order.", "The formation energy is relative to bcc Ba, distorted double hcp Am (antiferromagnetic in r²SCAN, unlike the real metal) and O₂ molecules.", "Nearly all the compounds of Am from which the hull is built are copies of like elements' compounds, so a missing competing phase is likelier than usual.", "A partly filled 5f shell has several states in r²SCAN, and a calculation can end in one that is up to 0.1 eV per atom above the lowest, with another gap and another ranking of the magnetic orders. An order of the 5f electrons can distort a crystal far more here than it really does: in our tests it strained a cubic one by 3.5%. In our tests against measurement, r²SCAN bound trivalent americium too weakly, by about 0.8 eV for each Am atom, and tetravalent by 0.4. So it can make americium divalent where it really isn't.", "The moments on americium are the spins alone, without the orbital moment, which opposes the spin and is usually as large or larger. The real moments on americium, and their order, may be quite different, or they may vanish.", "Americium has no stable isotope, so this crystal is radioactive.", "Its gap is called direct or indirect in the zone of the magnetic cell, which is twice as large as the crystal's primitive cell and folds its bands. r²SCAN puts the filled 5f levels of americium too high and the empty ones too low, so the real gap may be much wider than r²SCAN's, as it was by 1.5 to 2 eV in our tests of three dioxides.", "r²SCAN can choose the wrong magnetic order, or give one to a crystal that really has none."], "values": {"formation_energy_eV_per_atom": -3.081, "energy_above_hull_meV_per_atom": 0, "cohesive_energy_eV_per_atom": 5.65, "band_gap_eV": 0.75, "gap_is_direct": false, "least_direct_gap_eV": 0.86, "density_g_per_cm3": 8.51, "volume_Å3_per_atom": 16.71, "magnetic_order": "antiferromagnetic", "kind_of_order_is_decided_in_this_method": true, "net_moment_μB_per_formula_unit": 0.0, "formation_energy_with_spin_orbit_eV_per_atom": -3.163, "band_gap_with_spin_orbit_eV": 0.74, "dimensions_of_bonding": 3, "is_polar": false, "nearest_neighbours_Å": {"Am–O": 2.17, "Ba–O": 2.72}, "neighbours": {"Ba": "12 O at 2.72 to 3.48 Å [distorted BaO₁₂ cuboctahedron]", "Am": "6 O (2 at 2.17, 2 at 2.20 and 2 at 2.29 Å) [AmO₆ octahedron]", "O1": "2 Am at 2.20 Å (163° apart) and 4 Ba (1 at 2.76, 2 at 3.09 and 1 at 3.48 Å)", "O2": "2 Am at 2.17 and 2.29 Å (159° apart) and 3 Ba (1 at 2.72, 1 at 2.97 and 1 at 3.24 Å)"}, "shortest_distances_of_other_pairs_Å": {"Ba–Am": 3.75}, "lowest_mixture_of_other_formulas": [{"formula": "Ba4Am3O10", "space_group": "I4/mmm", "share_of_atoms": 0.85, "formation_energy_eV_per_atom": -3.022, "structure_is_by_analogy": true}, {"formula": "AmO2", "space_group": "Fm-3m", "share_of_atoms": 0.15, "formation_energy_eV_per_atom": -3.092}], "energy_above_that_mixture_meV_per_atom": -48}, "measured": ["Measured on BaAmO3 (Pm-3m): formation enthalpy -1544.6 kJ/mol (298.15 K)."], "structure": {"cell": {"a": 10.604, "b": 6.238, "c": 6.153, "beta": 124.82}, "sites": [["Ba", "4e", 0, 0.2446, 0.25], ["Am", "4c", 0.25, 0.25, 0], ["O", "4e", 0, 0.8025, 0.25], ["O", "8f", 0.2274, 0.4524, 0.6927]], "relaxed_in": "r²SCAN", "before_relaxation": {"source": "a guess, made by putting other elements into another crystal's structure, with its cell estimated from like compounds, by learned potentials and a fit to DFT's volumes", "left_out_as_compressed": true, "compared_with": "the relaxed cell, which is over 3% larger"}}, "notes_on_the_results": {"notes": ["The crystal's relaxation began in space group R-3c with 10 atoms in the primitive cell, and didn't keep that symmetry.", "Through its 12 O, Ba shares faces with 6 Ba and 8 Am, and corners with 12 Ba. Through its 6 O, Am shares faces with 8 Ba, and corners with 6 Am (Am–O–Am 159 to 163°).", "Another structure of this formula, one built by analogy with a form of BaPuO₃, in space group Pnma, lies 1 meV per atom below the crystal, which counts as a tie, and has nearly the same volume."]}, "run_times": {"relaxation_and_ground_state": ["r²SCAN single point, 10 runs (spin-polarised): from 19 s (10 atoms, 4×4×4 k-mesh, light settings) to 84 s (20 atoms, 64 k-points, light settings) on 4 vCPUs (Intel Xeon), summing to 7.4 min.", "r²SCAN single point, 8 runs (spin-polarised): from 10 s to 2.3 min (both of those: 20 atoms, 64 k-points, light settings) on 16 vCPUs, summing to 4.6 min.", "r²SCAN relaxation, 6 runs (spin-polarised): from 28 s (10 atoms, 6×6×6 k-mesh, 6 steps) to 9.2 min (20 atoms, 60 k-points, 19 steps) on 16 vCPUs, summing to 20 min.", "r²SCAN single point with band energies, 4 runs (20 atoms, spin-polarised): from 24 s (120 k-points, bands at 38 k-points) to 35 s (120 k-points, bands at 141 k-points) on 16 vCPUs, summing to 1.9 min.", "r²SCAN+SOC single point with band energies (20 atoms, 36 k-points, bands at 14 k-points): 2.2 min on 16 vCPUs (AMD EPYC).", "Together these used 8.2 vCPU-hours."]}}